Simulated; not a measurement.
{"formula": "LuPtAs", "space_group": "P6_3/mmc", "property": "plasma frequency and Fermi velocity", "method": {"name": "r²SCAN", "program": "The DFT code and BoltzTraP2 26.3.1", "known_error": "In our tests on 28 metals, its plasma frequencies missed the measured ones by 13% in the median and were mostly too high, most of all in the magnets Fe and FeSn, at 1.7 and 2.6 times the measured."}, "notes": ["BoltzTraP2 interpolated the bands from 480 irreducible k-points. The sums over the Fermi surface are at 300 K, without spin–orbit coupling. The plasma frequency is Drude's, unscreened. All electrons are taken to have one mean free path λ, which isn't calculated. Correlations that make electrons heavier are left out."], "structure": {"cell": {"a": 4.236, "c": 14.876}, "sites": [["Lu", "2a", 0, 0, 0], ["Lu", "2b", 0, 0, 0.25], ["Pt", "4f", "1/3", "2/3", 0.1382], ["As", "4f", "1/3", "2/3", 0.614]], "relaxed_in": "r²SCAN", "starting_structure": "a calculated one from the Materials Project"}, "values": {"plasma_frequency_eV": 3.42, "rms_fermi_velocity_1e5_m_per_s": 6.46, "resistivity_times_mean_free_path_1e-16_ohm_m2": 28.3, "lowest_plasma_frequency_eV": 2.77, "highest_plasma_frequency_eV": 4.44, "resistivity_times_mean_free_path_along_best_axis_1e-16_ohm_m2": 16.3, "resistivity_times_mean_free_path_along_worst_axis_1e-16_ohm_m2": 44.6}, "ground_state": {"method": "r²SCAN", "program": "dft", "energy_above_hull_meV_per_atom": 54, "magnetic_order": "none"}, "notes_on_the_results": {"notes": ["The plasma frequency is 2.77 eV in the ab plane and 4.44 along c, with a root mean square of 3.42. On their own k-mesh, these sums have 0.21 states per eV and atom at the Fermi level.", "The resistivity times λ is 44.6 × 10⁻¹⁶ Ω m² in the ab plane and 16.3 along c, with a harmonic mean of 28.3."]}, "run_times": {"this_property": ["r²SCAN single point with band energies (12 atoms, 243 k-points, bands at 48 k-points): 29 s on 4 vCPUs (AMD EPYC).", "r²SCAN single point with band energies, 6 runs (12 atoms, 243 k-points): from 13 s (bands at 90 k-points) to 32 s (bands at 320 k-points) on 16 vCPUs (AMD EPYC), summing to 2.5 min.", "BoltzTraP2, band interpolation and Boltzmann transport, 4 runs (12 atoms, 10 bands): from 7 s (208 irreducible k-points) to 10 s (480 irreducible k-points) on 4 vCPUs (AMD EPYC), summing to 33 s.", "Together these used 44 vCPU-minutes."]}}